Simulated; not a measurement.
{"series": "Exchange of hydroxide, oxide or water for HF, to give Mo(VI) with 1 × fluoride, at a net charge of q", "what_changes": "the net charge q, by protons", "about": "These values are gathered from the members' own records, and the series may have further members that aren't given here. A pair of members is compared in the methods that have both. The methods disagree on it if two put it in opposite orders, each by more than any stated margin, and it's otherwise too close to tell if one is within that margin. Signs are counted likewise. A percentage is null where the mean size is within the margin. Agreement between methods doesn't show that they're right.", "quantities": [{"quantity": "log₁₀ K of exchange, with 12 outer waters", "methods_and_checks": ["Single points in def2-TZVPD and SMD water, with any CCSD(T) in a local approximation (DLPNO) and near its basis limit, on B3LYP-D4's structures and vibrations of the lowest forms that a learned potential proposed, at 25 °C. Any CCSD(T) has ωB97M-V's outer waters. All methods share their arrangements, which scatter by about 6 kJ/mol a solute, so small differences between members may be chance. We found too few measured constants of this sort to check it. As a rough guide, this is the check of our binding constants. Against 553 binding constants that were measured, or follow from measured constants, ωB97M-V's values with 12 outer waters were 2.5 powers of ten off on average (50% of their mean size), with a mean error of +1.8.", {"for": ["q = 0"], "about": "The local approximation can err more for a metal's oxo ions than for other species. On seven such reactions it was within 0.04 eV of canonical CCSD(T) for four, and off by 1.0, 2.2 and 2.3 powers of ten for the rest, the last being for HMnO₄'s pKa with no outer waters, which it puts at −2.0 against the canonical −4.3 (about 50% off)."}], "members": [{"member": "q = 0", "note": "[MoO₂(OH)₂(H₂O)] + HF ⇌ [MoO₂F(OH)(H₂O)₂].", "ωB97M-V": 5.9, "PBE0-D3(BJ)": 2.8, "r²SCAN-D4": 4.2, "CCSD(T)": 6.1}, {"member": "q = −1", "note": "[MoO₃(OH)]⁻ + HF + H₂O ⇌ [MoO₃F(H₂O)₂]⁻.", "ωB97M-V": 1.7, "PBE0-D3(BJ)": -3.3, "r²SCAN-D4": -0.5}, {"member": "q = −2", "note": "[MoO₄]²⁻ + HF + H₂O ⇌ [MoO₃F(OH)(H₂O)]²⁻.", "ωB97M-V": -2.0, "PBE0-D3(BJ)": -6.8, "r²SCAN-D4": -4.2}], "agreement": {"margin": 0.5, "all methods": {"on_each_member's_sign": {"agree": 2, "disagree": 1}, "on_each_pair's_order": {"agree": 3, "disagree": 0}}, "PBE0-D3(BJ) against ωB97M-V": {"on_each_member's_sign": {"agree": 2, "disagree": 1}, "on_each_pair's_order": {"agree": 3, "disagree": 0}, "mean_difference": -4.3, "mean_absolute_difference_as_percent_of_the_mean_size": 134.4, "mean_absolute_difference_in_changes_between_members_as_percent_of_their_mean_size": 24.1}, "r²SCAN-D4 against ωB97M-V": {"on_each_member's_sign": {"agree": 2, "disagree": 0, "too_close_to_tell": 1}, "on_each_pair's_order": {"agree": 3, "disagree": 0}, "mean_difference": -2.03, "mean_absolute_difference_as_percent_of_the_mean_size": 63.5, "mean_absolute_difference_in_changes_between_members_as_percent_of_their_mean_size": 6.3}}}, {"quantity": "log₁₀ K of exchange, with no outer waters", "methods_and_checks": ["Single points in def2-TZVPD and SMD water, with any CCSD(T) in a local approximation (DLPNO) and near its basis limit, on B3LYP-D4's structures and vibrations of the lowest forms that a learned potential proposed, at 25 °C. Each species' form was chosen by ωB97M-V, allowing for outer waters, and so needn't be its lowest without them, or in another method. We found too few measured constants of this sort to check it. As a rough guide, this is the check of our binding constants. Against 553 binding constants that were measured, or follow from measured constants, ωB97M-V's values with no outer waters were 9.3 powers of ten off on average (185% of their mean size), with a mean error of +9.3.", "The local approximation can err more for a metal's oxo ions than for other species. On seven such reactions it was within 0.04 eV of canonical CCSD(T) for four, and off by 1.0, 2.2 and 2.3 powers of ten for the rest, the last being for HMnO₄'s pKa with no outer waters, which it puts at −2.0 against the canonical −4.3 (about 50% off)."], "members": [{"member": "q = 0", "note": "[MoO₂(OH)₂(H₂O)] + HF ⇌ [MoO₂F(OH)(H₂O)₂].", "ωB97M-V": 5.6, "PBE0-D3(BJ)": 4.4, "r²SCAN-D4": 6.4, "LC-ωPBE-D3(BJ)": 5.6, "CCSD(T)": 5.7}, {"member": "q = −1", "note": "[MoO₃(OH)]⁻ + HF ⇌ [MoO₃F(H₂O)]⁻.", "ωB97M-V": 3.0, "PBE0-D3(BJ)": 2.2, "r²SCAN-D4": 4.0, "LC-ωPBE-D3(BJ)": 2.7, "CCSD(T)": 2.4}, {"member": "q = −2", "note": "[MoO₄]²⁻ + HF ⇌ [MoO₃F(OH)]²⁻.", "ωB97M-V": 2.0, "PBE0-D3(BJ)": 0.8, "r²SCAN-D4": 2.8, "LC-ωPBE-D3(BJ)": 1.8, "CCSD(T)": 1.5}], "agreement": {"margin": 0.5, "all methods": {"on_each_member's_sign": {"agree": 3, "disagree": 0}, "on_each_pair's_order": {"agree": 3, "disagree": 0}}, "PBE0-D3(BJ) against ωB97M-V": {"on_each_member's_sign": {"agree": 3, "disagree": 0}, "on_each_pair's_order": {"agree": 3, "disagree": 0}, "mean_difference": -1.07, "mean_absolute_difference_as_percent_of_the_mean_size": 30.2, "mean_absolute_difference_in_changes_between_members_as_percent_of_their_mean_size": 11.1}, "r²SCAN-D4 against ωB97M-V": {"on_each_member's_sign": {"agree": 3, "disagree": 0}, "on_each_pair's_order": {"agree": 3, "disagree": 0}, "mean_difference": 0.867, "mean_absolute_difference_as_percent_of_the_mean_size": 24.5, "mean_absolute_difference_in_changes_between_members_as_percent_of_their_mean_size": 5.6}, "LC-ωPBE-D3(BJ) against ωB97M-V": {"on_each_member's_sign": {"agree": 3, "disagree": 0}, "on_each_pair's_order": {"agree": 3, "disagree": 0}, "mean_difference": -0.167, "mean_absolute_difference_as_percent_of_the_mean_size": 4.7, "mean_absolute_difference_in_changes_between_members_as_percent_of_their_mean_size": 8.3}, "CCSD(T) against ωB97M-V": {"on_each_member's_sign": {"agree": 3, "disagree": 0}, "on_each_pair's_order": {"agree": 3, "disagree": 0}, "mean_difference": -0.333, "mean_absolute_difference_as_percent_of_the_mean_size": 11.3, "mean_absolute_difference_in_changes_between_members_as_percent_of_their_mean_size": 19.4}}}, {"quantity": "the product's shortest bond from the centre to that ligand, in Å", "methods_and_checks": ["B3LYP-D4 in C-PCM water, with no outer waters. Each species' form was chosen by ωB97M-V, allowing for outer waters, and so needn't be its lowest without them, or in another method."], "members": [{"member": "q = 0", "note": "In [MoO₂F(OH)(H₂O)₂].", "B3LYP-D4": 1.928}, {"member": "q = −1", "note": "In [MoO₃F(H₂O)]⁻.", "B3LYP-D4": 1.927}, {"member": "q = −2", "note": "In [MoO₃F(OH)]²⁻.", "B3LYP-D4": 2.148}]}]}